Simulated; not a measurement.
{"formula": "La2Ru2In3", "space_group": "P-1", "property": "Bader charges", "method": {"name": "r²SCAN, with Bader's analysis of the density", "program": "our DFT code", "known_error": "In our tests on over 100 crystals, our DFT code's and VASP's mean charges of an element differed by 0.01 e in the median, and by about 0.3 e at most, in perchlorates, where our DFT code's match a calculation with all the electrons."}, "notes": ["Sites are numbered by element in the order of the structure's list, and are given only where an element's atoms differ by 0.05 e or more.", "A Bader charge is not an oxidation state: in a salt it's usually smaller, and in an alloy it also counts how the atoms share the space.", "Our own script averages the atoms' charges, and gives any maximum of the density on a bond between two like atoms of a non-metal or metalloid to those atoms.", "Electrons between the atoms, as in an electride, count as an atom's unless the density has a maximum there."], "caution": "The crystal's structure or ground state is in some doubt; see the notes after the results.", "values": {"mean_charges_e": {"La": 1.22, "Ru": -1.03, "In": -0.13}, "charges_of_unlike_sites_e": {"In1": -0.03, "In2": -0.18}, "mean_basin_volumes_Å3": {"La": 23.2, "Ru": 23.6, "In": 23.5}}, "structure": {"cell": {"a": 4.417, "b": 5.314, "c": 7.749, "alpha": 70.63, "beta": 77.83, "gamma": 75.1}, "sites": [["La", "2i", 0.4031, 0.5352, 0.7745], ["Ru", "2i", 0.4127, 0.0696, 0.203], ["In", "1a", 0, 0, 0], ["In", "2i", 0.1052, 0.1827, 0.5657]], "relaxed_in": "r²SCAN", "starting_structure": "a calculated one from the Alexandria database"}, "ground_state": {"method": "r²SCAN", "program": "our DFT code", "energy_above_hull_meV_per_atom": 46, "magnetic_order": "none"}, "notes_on_the_results": {"notes": ["The remaining notes are on the crystal's structure and ground state.", "Another structure of this formula, one built by analogy with a form of Ce₂Ru₂In₃, in space group Pnma, lies 10 meV per atom below the crystal."]}, "run_times": {"this_property": ["Our DFT code, r²SCAN single point with Bader charges (7 atoms, 594 k-points): 18 s on 16 vCPUs (AMD EPYC)."]}}